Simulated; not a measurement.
{"series": "Core levels after a step on Ge(100)-(2×1), with one OH and one H on each dimer, and every OH on the same side of the row: a precursor of Si binds at O–H and loses Cl as HCl", "what_changes": "the rest of the precursor", "about": "These values are gathered from the members' own records, and the series may have further members that aren't given here. A pair of members is compared in the methods that have both. The methods disagree on it if two put it in opposite orders, each by more than any stated margin, and it's otherwise too close to tell if one is within that margin. Signs are counted likewise. A percentage is null where the mean size is within the margin. Agreement between methods doesn't show that they're right.", "quantities": [{"quantity": "Si 2p3/2 binding energy from the clean face's vacuum level, in eV", "methods_and_checks": ["Plane-wave PAW DFT in VASP 6.6.1, as the difference of total energies with and without a core hole, corrected on a surface for the hole's periodic images. Each functional takes the same structure, which r²SCAN+rVV10 in our DFT code relaxed, mostly from a learned potential's proposal. Each element's binding energies are tied to one measured line, so the functionals' agreement on their size shows little, and it's their changes between members that test them. The runs have a frozen core, and on our test molecules r²SCAN's 2p shifts of Al, Si, P and S were on average 6 to 7% larger than all-electron PySCF's, by up to 0.6 eV, and some metals' were off by as large a share or more. A small shift whose initial- and final-state parts nearly cancel can be off by a larger one. A member with unlike atoms of an element gives the sort that its note names. Unless the quantity names an element, that atom can be of another element from one member to the next, as the one that binds comes first. Outside metals each face has its own zero, its vacuum level, so a change of binding energy between faces includes that of their potentials, and spectra wouldn't show it as it stands. Members can differ in their site and coverage, and their own records have the known errors."], "members": [{"member": "SiCl₄", "note": "2p3/2 of Si in Cl3Si, bonded to 3 Cl, and to O of the surface; its sort is unchecked against measurements", "r²SCAN": 108.14, "HSE06": 108.23, "PBEsol": 107.87}, {"member": "SiH₂Cl₂", "note": "2p3/2 of Si in ClH2Si, bonded to 2 H and Cl, and to O of the surface; its sort is unchecked against measurements", "r²SCAN": 106.67, "HSE06": 106.72, "PBEsol": 106.51}, {"member": "Si₂Cl₆", "note": "2p3/2 of Si in Cl5Si2, bonded to 2 Cl and Si, and to O of the surface; its sort is unchecked against measurements", "r²SCAN": 107.26, "HSE06": 107.39, "PBEsol": 107.09}], "agreement": {"margin": 0.1, "all methods": {"on_each_member's_sign": {"agree": 3, "disagree": 0}, "on_each_pair's_order": {"agree": 3, "disagree": 0}}, "HSE06 against r²SCAN": {"on_each_member's_sign": {"agree": 3, "disagree": 0}, "on_each_pair's_order": {"agree": 3, "disagree": 0}, "mean_difference": 0.09, "mean_absolute_difference_as_percent_of_the_mean_size": 0.1, "mean_absolute_difference_in_changes_between_members_as_percent_of_their_mean_size": 5.4}, "PBEsol against r²SCAN": {"on_each_member's_sign": {"agree": 3, "disagree": 0}, "on_each_pair's_order": {"agree": 3, "disagree": 0}, "mean_difference": -0.2, "mean_absolute_difference_as_percent_of_the_mean_size": 0.2, "mean_absolute_difference_in_changes_between_members_as_percent_of_their_mean_size": 7.5}}}, {"quantity": "Cl 2p3/2 binding energy from the clean face's vacuum level, in eV", "methods_and_checks": ["Plane-wave PAW DFT in VASP 6.6.1, as the difference of total energies with and without a core hole, corrected on a surface for the hole's periodic images. Each functional takes the same structure, which r²SCAN+rVV10 in our DFT code relaxed, mostly from a learned potential's proposal. Each element's binding energies are tied to one measured line, so the functionals' agreement on their size shows little, and it's their changes between members that test them. The runs have a frozen core, and on our test molecules r²SCAN's 2p shifts of Al, Si, P and S were on average 6 to 7% larger than all-electron PySCF's, by up to 0.6 eV, and some metals' were off by as large a share or more. A small shift whose initial- and final-state parts nearly cancel can be off by a larger one. A member with unlike atoms of an element gives the sort that its note names. Unless the quantity names an element, that atom can be of another element from one member to the next, as the one that binds comes first. Outside metals each face has its own zero, its vacuum level, so a change of binding energy between faces includes that of their potentials, and spectra wouldn't show it as it stands. Members can differ in their site and coverage, and their own records have the known errors."], "members": [{"member": "SiCl₄", "note": "2p3/2 of Cl in Cl3Si, bonded to Si; its sort is unchecked against measurements", "r²SCAN": 205.07, "HSE06": 205.08, "PBEsol": 204.99}, {"member": "SiH₂Cl₂", "note": "2p3/2 of Cl in ClH2Si, bonded to Si; its sort is unchecked against measurements", "r²SCAN": 204.59, "HSE06": 204.57, "PBEsol": 204.53}, {"member": "Si₂Cl₆", "note": "2p3/2 of Cl in Cl5Si2, bonded to Si; its sort is unchecked against measurements", "r²SCAN": 205.31, "HSE06": 205.32, "PBEsol": 205.23}], "agreement": {"margin": 0.1, "all methods": {"on_each_member's_sign": {"agree": 3, "disagree": 0}, "on_each_pair's_order": {"agree": 3, "disagree": 0}}, "HSE06 against r²SCAN": {"on_each_member's_sign": {"agree": 3, "disagree": 0}, "on_each_pair's_order": {"agree": 3, "disagree": 0}, "mean_difference": 0.0, "mean_absolute_difference_as_percent_of_the_mean_size": 0.0, "mean_absolute_difference_in_changes_between_members_as_percent_of_their_mean_size": 4.2}, "PBEsol against r²SCAN": {"on_each_member's_sign": {"agree": 3, "disagree": 0}, "on_each_pair's_order": {"agree": 3, "disagree": 0}, "mean_difference": -0.0733, "mean_absolute_difference_as_percent_of_the_mean_size": 0.0, "mean_absolute_difference_in_changes_between_members_as_percent_of_their_mean_size": 2.8}}}]}